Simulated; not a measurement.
{"formula": "C11H15N5S", "space_group": "P-1", "property": "band gap", "method": {"name": "HSE06, without phonons or spin–orbit coupling, but for the values that name the coupling", "program": "dft", "known_error": "In our tests on crystals of molecules or rare-gas atoms, HSE06's gap was 2 to 4.6 eV narrower than our G₀W₀'s and 3.8 narrower than one measured band gap, though 0.3 above one edge of absorption."}, "notes": ["Coordinates of k are in the reciprocal axes of the conventional cell."], "values": {"band_gap_eV": 4.08, "gap_type": "indirect, but nearly direct", "valence_top_at": "Γ", "conduction_bottom_at": "zone-boundary point k = (0, 0.5, −0.5)", "least_direct_gap_eV": 4.1, "least_direct_gap_at": "Γ", "band_gap_with_spin_orbit_eV": 4.08}, "structure": {"cell": {"a": 7.46, "b": 9.557, "c": 9.649, "alpha": 115.25, "beta": 104.8, "gamma": 96.27}, "sites": [["C", "2i", 0.0036, 0.0922, 0.3772], ["C", "2i", 0.0185, 0.0399, 0.7914], ["C", "2i", 0.0903, 0.5016, 0.8336], ["C", "2i", 0.1234, 0.7444, 0.2243], ["C", "2i", 0.2482, 0.3857, 0.4639], ["C", "2i", 0.3491, 0.3265, 0.3431], ["C", "2i", 0.4341, 0.3405, 0.1357], ["C", "2i", 0.4436, 0.2065, 0.3348], ["C", "2i", 0.4446, 0.7792, 0.25], ["C", "2i", 0.4678, 0.8488, 0.7812], ["C", "2i", 0.4713, 0.7802, 0.8827], ["H", "2i", 0.075, 0.6221, 0.8635], ["H", "2i", 0.1143, 0.9395, 0.5852], ["H", "2i", 0.1008, 0.9865, 0.1706], ["H", "2i", 0.1529, 0.244, 0.7891], ["H", "2i", 0.1506, 0.0496, 0.8803], ["H", "2i", 0.1372, 0.1076, 0.468], ["H", "2i", 0.1473, 0.4609, 0.7333], ["H", "2i", 0.1917, 0.5042, 0.9393], ["H", "2i", 0.2111, 0.5512, 0.2356], ["H", "2i", 0.2481, 0.5107, 0.5004], ["H", "2i", 0.3157, 0.3732, 0.571], ["H", "2i", 0.3963, 0.9438, 0.7913], ["H", "2i", 0.4003, 0.8171, 0.9727], ["H", "2i", 0.4312, 0.3987, 0.0603], ["H", "2i", 0.4447, 0.1565, 0.4168], ["N", "2i", 0.0289, 0.1939, 0.7947], ["N", "2i", 0.0966, 0.5979, 0.2102], ["N", "2i", 0.2938, 0.8333, 0.2528], ["N", "2i", 0.3446, 0.3924, 0.2447], ["N", "2i", 0.4078, 0.2532, 0.7503], ["S", "2i", 0.0049, 0.7161, 0.616]], "relaxed_in": "r²SCAN+rVV10", "starting_structure": "a measured one from the Crystallography Open Database"}, "ground_state": {"method": "r²SCAN+rVV10", "program": "dft", "energy_above_hull_meV_per_atom": 181, "band_gap_eV": 3.13, "magnetic_order": "none"}, "notes_on_the_results": {"notes": ["Spin–orbit coupling doesn't change the gap in r²SCAN on this structure, and so is taken not to change HSE06's.", "The remaining notes are on the crystal's structure and ground state.", "Its volume ends 7% smaller than in the measured structure from which it began. The calculation leaves out thermal and zero-point expansion."]}, "run_times": {"this_property": ["HSE06 single point with band energies (64 atoms, 12 k-points, bands at 6 k-points): 1.8 min on 16 vCPUs (Intel Xeon).", "r²SCAN single point, 2 runs (64 atoms): 13 s (3×3×3 k-mesh) and 14 s (80 k-points) on 16 vCPUs.", "r²SCAN single point with band energies, 2 runs (64 atoms, 3×3×3 k-mesh): 17 s (bands at 84 k-points) and 19 s (bands at 14 k-points) on 16 vCPUs.", "r²SCAN+SOC single point with band energies (64 atoms, 3×3×3 k-mesh, with a search for the band edges over many further k-points): 21 s on 16 vCPUs (AMD EPYC).", "Together these used 51 vCPU-minutes.", "Of these, the runs added for a study of the band edges with spin–orbit coupling (methods run: r²SCAN, r²SCAN+SOC) used 22 vCPU-minutes.", "A calculation may also rest on runs that weren't added for it."]}}